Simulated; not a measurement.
{"formula": "SrBi3CuS6", "space_group": "Pmc2_1", "property": "electronic permittivity and Born charges", "method": {"name": "HSE06 perturbation theory, with the ions held, on the structure from r²SCAN", "program": "dft", "known_error": "In our tests of HSE06 on 19 crystals without moments, the electronic permittivity was typically 2% from the measured one, and at worst 35% too low."}, "notes": ["The structure's stability wasn't tested in HSE06.", "The remaining notes are on the crystal's structure and ground state.", "The ground state's two gaps alone don't show whether spin–orbit coupling has inverted the bands.", "r²SCAN puts Cu's and Ag's filled d levels too high, so such a compound's gap is typically 0.6 to 1.1 eV too narrow, and can close.", "With spin–orbit coupling a gap in r²SCAN is usually too narrow, unless the bands are inverted, so it needn't be nearer the real one than the gap without."], "caution": "Some of these results are doubtful; see the notes after them.", "structure": {"cell": {"a": 4.016, "b": 11.135, "c": 11.792}, "sites": [["Sr", "2a", 0, 0.2476, 0], ["Bi", "2a", 0, 0.0758, 0.2981], ["Bi", "2b", 0.5, 0.2147, 0.6665], ["Bi", "2b", 0.5, 0.4356, 0.3346], ["Cu", "2a", 0, 0.4626, 0.5873], ["S", "2a", 0, 0.0534, 0.6059], ["S", "2a", 0, 0.3112, 0.4352], ["S", "2a", 0, 0.3741, 0.7634], ["S", "2b", 0.5, 0.1068, 0.8624], ["S", "2b", 0.5, 0.2014, 0.1964], ["S", "2b", 0.5, 0.4474, 0.031]], "relaxed_in": "r²SCAN", "starting_structure": "a guess, made by putting other elements into another crystal's structure, and relaxing or resizing it with learned potentials"}, "values": {"electronic_permittivity": null, "refractive_index": null, "principal_refractive_indices": null, "birefringence": null, "reflectance_below_the_gap": null, "electronic_polarisability_Å3_per_formula_unit": null, "electronic_permittivity_tensor": null, "born_charges_e": null}, "ground_state": {"method": "r²SCAN", "program": "dft", "energy_above_hull_meV_per_atom": 2, "magnetic_order": "none"}, "notes_on_the_results": {"notes": ["Those differ slightly, which adds to the error of any difference between the runs, and can by itself fail a check.", "The numbers that follow are only as calculated, and are too unsure to count as results. The response to a field didn't converge with the k-points of our usual mesh, and no finer one was run.", "Electronic permittivity ε∞, with the ions held: 10.12 along a, 10.05 along b and 7.33 along c, with a mean of 9.17. Well below the gap and above the vibrations, the mean gives a refractive index of 3.028, and the birefringence is 0.474.", "Born charges in e, as means over directions, with their range over an element's sites: Sr +2.85, Bi +4.94 to +5.18, Cu +0.71, S −3.78 to −2.38.", "Where the gap without exact exchange is narrow or closed, as it is here, HSE06's electronic permittivity can be far off.", "Spin–orbit coupling more than halves the gap in r²SCAN, so these values, which leave it out, may be far off."]}, "run_times": {"this_property": ["HSE06 single point (22 atoms, 20 k-points): 98 s on 16 vCPUs (Intel Xeon).", "HSE06 DFPT permittivity and Born charges with their ground state (22 atoms, 20 k-points): 24 min on 32 vCPUs (AMD EPYC).", "r²SCAN DFPT permittivity and Born charges with their ground state (22 atoms, 20 k-points): 5.5 min on 16 vCPUs (Intel Xeon).", "r²SCAN DFPT permittivity and Born charges with their ground state (22 atoms, 60 k-points, 350-point k-mesh for the density and further k-points of its own for the field's response): 6.0 min on 16 vCPUs (Intel Xeon).", "Together these used 16 vCPU-hours."]}}